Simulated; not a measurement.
{"formula": "SrBiS2F", "space_group": "P4/nmm", "property": "point defect", "of": {"defect": "F on S's site", "site": ["S", "2c", 0.25, 0.25, 0.81]}, "method": {"name": "DD-RSH-CAM supercell at one k-point, with the atoms held where r²SCAN+rVV10 left them after a search in PBEsol, and corrected for its size", "program": "VASP 6.6.1, with our DFT code for the band gap and the permittivities, and pydefect 0.10.1 for the correction", "known_error": "This sort of defect wasn't checked systematically, but donors' levels deeper than 0.1 eV were 0.4 eV from measured ones on average, and anion vacancies' 0.2 eV."}, "notes": ["Only the nearest neighbours are listed, so longer bonds may be left out.", "A shallow level's depth isn't the hybrid's own, since the model takes its mass and permittivity from the study in r²SCAN. In our tests on seven alkali halides, DD-RSH-CAM's gap was within 0.45 eV of the measured one in five, and 0.8 and 1.3 eV too wide in the two fluorides. So this gap may be too wide, and levels may lie nearer one edge or both than is given.", "The remaining notes are on the crystal's structure and ground state.", "The ground state's two gaps alone don't show whether spin–orbit coupling has inverted the bands.", "Without spin–orbit coupling, the gap in r²SCAN+rVV10 of a compound of Pb, Bi or Po can be far wider than the real one, as it is in PbTe and Bi₂Te₃.", "With spin–orbit coupling a gap in r²SCAN+rVV10 is usually too narrow, unless the bands are inverted, so it needn't be nearer the real one than the gap without."], "caution": "Some of these results are doubtful; see the notes after them.", "structure": {"origin_choice": 2, "cell": {"a": 4.03, "c": 13.905}, "sites": [["Sr", "2c", 0.25, 0.25, 0.1031], ["Bi", "2c", 0.25, 0.25, 0.6315], ["S", "2c", 0.25, 0.25, 0.3891], ["S", "2c", 0.25, 0.25, 0.81], ["F", "2a", 0.75, 0.25, 0]], "relaxed_in": "r²SCAN+rVV10", "starting_structure": "a measured one from the Crystallography Open Database"}, "values": {"host_band_gap_eV": 1.17, "stable_charges": [1, 0], "further_charges_may_be_stable": true, "transition_levels": [{"charges": "+1/0", "above_valence_band_eV": 1.17, "below_conduction_band_eV": 0.0, "kind": "shallow donor"}]}, "ground_state": {"method": "r²SCAN+rVV10", "program": "our DFT code", "energy_above_hull_meV_per_atom": 0, "magnetic_order": "none"}, "notes_on_the_results": {"notes": ["By its imaginary polar vibration the perfect crystal would distort at 0 K, and these numbers are for the undistorted form.", "Charges from +1 to −1 were calculated, in a supercell of 80 atoms whose images lie 11.4 Å apart. There, at one mean-value k-point, away from Γ, VASP relaxed eleven defect structures with PBEsol, and then, with r²SCAN+rVV10, the best at each charge that the defect held. A relaxation stops, often at its first step in the second functional, once it is predicted to gain under 4 meV more in the first or 8 meV in the second, and that gain is counted. One that runs out of steps may have up to 50 meV left. The size correction (after Kumagai and Oba) uses a static permittivity taken as 15 to over 200 by axis. In our DFT code's perturbation theory with r²SCAN a polar vibration is imaginary, at 76i cm⁻¹, so the crystal has no static permittivity of its own, and that vibration is taken as real and very soft. Of two sites it is on the one that is lowest at a charge of +1, by 1.07 eV in PBEsol. Its other charges were started only there, and on another site its levels may differ.", "VASP then ran DD-RSH-CAM on two of the defect's structures and on the perfect cell, with the atoms held. Those are the states that were stable in r²SCAN or might become so, and the hybrid hasn't tested any other charge. The valence-band top is the perfect cell's highest level, moved by r²SCAN's step from its k-point to the true top, and the gap of 1.2 eV is DD-RSH-CAM's by our DFT code. These values leave out spin–orbit coupling, which narrows the ground state's gap by 0.51 eV. DD-RSH-CAM's share of exact exchange falls from 100% at short range to 10% at long range, which is the inverse of the crystal's electronic permittivity, and is half way between at 0.4 Å.", "As the Fermi level rises through the gap, the defect's charge goes from +1 to 0. (+1/0) is shallow: no deeper state of its electron was found, and a hydrogen-like model with a calculated band mass of 0.24 free-electron masses binds it by under 0.01 eV. No negative state was found to be stable in the gap.", "Counting from the valence-band top, the study from r²SCAN+rVV10's energies, in HSE06's gap of 1.2 eV, has (+1/0) shallow, under 0.01 eV from the conduction-band bottom by a hydrogen-like model.", "At a charge of +1, it has 1 Bi at 2.32 Å and 2 Sr at 2.89 Å, where S had 1 Bi at 2.48 Å and 4 Sr at 3.10 Å (of which 2 Sr are now 3.38 Å away), and lies 0.3 Å off the site.", "In DD-RSH-CAM some of the charge is in a band at a charge of 0, so that state is left out.", "At a charge of −1 the extra electrons spread widely from each of the search's usual starting structures that settled in PBEsol, whose conduction band lies too low. So three distorted starting structures were relaxed again at a k-point where that band lies 1.14 eV higher. None gave a settled structure with those electrons localised in the gap. A DX centre isn't ruled out.", "These further numbers aren't settled. A state at a charge of 0 isn't counted, since some of the charge is in a band. If it is counted, then by DD-RSH-CAM's own states, at +1 and 0, (+1/0) lies 0.64 eV inside the conduction band. The energy of so spread an electron depends on the cell. At its one k-point, the perfect crystal's lowest empty level lies 0.82 eV above the conduction-band bottom, and the electron gains up to 0.15 eV by exchange with itself."]}, "run_times": {"this_property": ["Our DFT code, r²SCAN DFPT permittivity and Born charges with their ground state (10 atoms, 128 k-points, 2,000-point k-mesh for the density and further k-points of its own for the field's response): 46 s on 16 vCPUs (AMD EPYC).", "Our DFT code, RPA@r²SCAN dielectric matrix at one q-point with its ground state (10 atoms, 4 k-points, 942 empty bands, 150 eV screening cutoff): 17 s on 16 vCPUs (AMD EPYC).", "Our DFT code, DD-RSH-CAM single point (10 atoms, 98 k-points): 39 s on 16 vCPUs (Intel Xeon 6975P-C).", "Our DFT code, DD-RSH-CAM's screened stand-in single point with band energies (10 atoms, 98 k-points, bands at 1 k-point): 84 s on 16 vCPUs (AMD EPYC).", "Our DFT code, r²SCAN single point, 2 runs (10 atoms): 7 s (36 k-points) and 11 s (243 k-points) on 4 vCPUs (AMD EPYC).", "Our DFT code, r²SCAN single point with band energies, 6 runs (10 atoms): from 6 s (36 k-points, bands at 8 k-points) to 10 s (147 k-points, bands at 4 k-points) on 4 vCPUs (AMD EPYC), summing to 48 s.", "Our DFT code, HSE06 single point with band energies (10 atoms, 98 k-points, bands at 1 k-point): 52 s on 16 vCPUs (AMD EPYC).", "Our DFT code, r²SCAN DFPT Γ-point phonons, permittivity and Born charges with their ground state (10 atoms, 128 k-points, 2,000-point k-mesh for the density and further k-points of its own for the field's response): 80 s on 16 vCPUs (AMD EPYC).", "pydefect, finite-size charge corrections, 10 runs: 3 to 4 s each on 4 vCPUs, summing to 34 s.", "Its runs, timed or not, include those on the perfect crystal, and the semilocal search for the defect's structures."]}}